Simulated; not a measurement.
{"series": "Core levels of the products of the adsorption of fluorinating gases on bare AlN(10-10)", "what_changes": "the gas", "about": "These values are gathered from the members' own records, and the series may have further members that aren't given here. A pair of members is compared in the methods that have both. The methods disagree on it if two put it in opposite orders, each by more than any stated margin, and it's otherwise too close to tell if one is within that margin. Signs are counted likewise. A percentage is null where the mean size is within the margin. Agreement between methods doesn't show that they're right.", "quantities": [{"quantity": "F 1s binding energy from the clean face's vacuum level, in eV", "methods_and_checks": ["Plane-wave PAW DFT in VASP 6.6.1, as the difference of total energies with and without a core hole, corrected on a surface for the hole's periodic images. Each functional takes the same structure, which r²SCAN+rVV10 in our DFT code relaxed, mostly from a learned potential's proposal. Each element's binding energies are tied to one measured line, so the functionals' agreement on their size shows little, and it's their changes between members that test them. The runs have a frozen core, and on our test molecules r²SCAN's 2p shifts of Al, Si, P and S were on average 6 to 7% larger than all-electron PySCF's, by up to 0.6 eV, and some metals' were off by as large a share or more. A small shift whose initial- and final-state parts nearly cancel can be off by a larger one. A member with unlike atoms of an element gives the sort that its note names. Unless the quantity names an element, that atom can be of another element from one member to the next, as the one that binds comes first. Outside metals each face has its own zero, its vacuum level, so a change of binding energy between faces includes that of their potentials, and spectra wouldn't show it as it stands. Members can differ in their site and coverage, and their own records have the known errors."], "members": [{"member": "HF", "note": "1s of F, bonded to Al of the surface; its sort is unchecked against measurements", "r²SCAN": 689.25, "HSE06": 689.13, "PBEsol": 689.29}, {"member": "F2", "note": "1s of F, bonded to 2 Al of the surface; its sort is unchecked against measurements", "r²SCAN": 691.71, "HSE06": 691.53, "PBEsol": 691.62}, {"member": "NF3", "note": "1s of F, bonded to Al of the surface; the mean of 1 at 688.40 and 2 at 688.98 in r²SCAN; its sort is unchecked against measurements", "r²SCAN": 688.78, "HSE06": 688.65, "PBEsol": 688.84}, {"member": "SF6", "note": "1s of F, bonded to Al of the surface; the mean of 1 at 688.70 and 2 at 689.78 in r²SCAN; its sort is unchecked against measurements", "r²SCAN": 689.42, "HSE06": 689.28, "PBEsol": 689.43}], "agreement": {"margin": 0.1, "all methods": {"on_each_member's_sign": {"agree": 4, "disagree": 0}, "on_each_pair's_order": {"agree": 6, "disagree": 0}}, "HSE06 against r²SCAN": {"on_each_member's_sign": {"agree": 4, "disagree": 0}, "on_each_pair's_order": {"agree": 6, "disagree": 0}, "mean_difference": -0.143, "mean_absolute_difference_as_percent_of_the_mean_size": 0.0, "mean_absolute_difference_in_changes_between_members_as_percent_of_their_mean_size": 2.1}, "PBEsol against r²SCAN": {"on_each_member's_sign": {"agree": 4, "disagree": 0}, "on_each_pair's_order": {"agree": 6, "disagree": 0}, "mean_difference": 0.005, "mean_absolute_difference_as_percent_of_the_mean_size": 0.0, "mean_absolute_difference_in_changes_between_members_as_percent_of_their_mean_size": 5.4}}}, {"quantity": "shift of the named atom's line from the free molecule's, in eV", "methods_and_checks": ["Plane-wave PAW DFT in VASP 6.6.1, as the difference of total energies with and without a core hole, corrected on a surface for the hole's periodic images. Each functional takes the same structure, which r²SCAN+rVV10 in our DFT code relaxed, mostly from a learned potential's proposal. Each element's binding energies are tied to one measured line, so the functionals' agreement on their size shows little, and it's their changes between members that test them. The runs have a frozen core, and on our test molecules r²SCAN's 2p shifts of Al, Si, P and S were on average 6 to 7% larger than all-electron PySCF's, by up to 0.6 eV, and some metals' were off by as large a share or more. A small shift whose initial- and final-state parts nearly cancel can be off by a larger one. A member with unlike atoms of an element gives the sort that its note names. Unless the quantity names an element, that atom can be of another element from one member to the next, as the one that binds comes first. Outside metals each face has its own zero, its vacuum level, so a change of binding energy between faces includes that of their potentials, and spectra wouldn't show it as it stands. Members can differ in their site and coverage, and their own records have the known errors."], "members": [{"member": "HF", "note": "1s of F, bonded to Al of the surface; counted from free HF's F bonded to H; its sort is unchecked against measurements", "r²SCAN": -5.06, "HSE06": -5.18, "PBEsol": -5.02}, {"member": "F2", "note": "1s of F, bonded to 2 Al of the surface; counted from free F2's F bonded to F; its sort is unchecked against measurements", "r²SCAN": -5.04, "HSE06": -5.2, "PBEsol": -5.22}, {"member": "NF3", "note": "1s of F, bonded to Al of the surface; the mean of 1 at -6.40 and 2 at -5.82 in r²SCAN; counted from free NF3's F bonded to N; its sort is unchecked against measurements", "r²SCAN": -6.01, "HSE06": -6.2, "PBEsol": -5.94}, {"member": "SF6", "note": "2p3/2 of S in F3S, bonded to 3 F, and to N of the surface; counted from free SF6's S bonded to 6 F; its own record has a doubt; its sort is unchecked against measurements. Its energy was slow to settle, probably as electrons drifted into a level that the hole pulls down, so every functional's value may include some or all of that transfer.", "r²SCAN": -3.42, "HSE06": -3.24, "PBEsol": -3.5}, {"member": "XeF2", "note": "3d5/2 of Xe, bonded to Al of the surface; counted from free XeF2's Xe bonded to 2 F; its sort is unchecked against measurements", "r²SCAN": -3.99, "HSE06": -4.24, "PBEsol": -3.99}], "agreement": {"margin": 0.1, "all methods": {"on_each_member's_sign": {"agree": 5, "disagree": 0}, "on_each_pair's_order": {"agree": 9, "disagree": 0, "too_close_to_tell": 1}}, "HSE06 against r²SCAN": {"on_each_member's_sign": {"agree": 5, "disagree": 0}, "on_each_pair's_order": {"agree": 9, "disagree": 0, "too_close_to_tell": 1}, "mean_difference": -0.108, "mean_absolute_difference_as_percent_of_the_mean_size": 3.8, "mean_absolute_difference_in_changes_between_members_as_percent_of_their_mean_size": 14.9}, "PBEsol against r²SCAN": {"on_each_member's_sign": {"agree": 5, "disagree": 0}, "on_each_pair's_order": {"agree": 9, "disagree": 0, "too_close_to_tell": 1}, "mean_difference": -0.03, "mean_absolute_difference_as_percent_of_the_mean_size": 1.6, "mean_absolute_difference_in_changes_between_members_as_percent_of_their_mean_size": 9.9}}}, {"quantity": "shift from the substrate's own line, of a surface atom that the species has changed, in eV", "methods_and_checks": ["Plane-wave PAW DFT in VASP 6.6.1, as the difference of total energies with and without a core hole, corrected on a surface for the hole's periodic images. Each functional takes the same structure, which r²SCAN+rVV10 in our DFT code relaxed, mostly from a learned potential's proposal. Each element's binding energies are tied to one measured line, so the functionals' agreement on their size shows little, and it's their changes between members that test them. The runs have a frozen core, and on our test molecules r²SCAN's 2p shifts of Al, Si, P and S were on average 6 to 7% larger than all-electron PySCF's, by up to 0.6 eV, and some metals' were off by as large a share or more. A small shift whose initial- and final-state parts nearly cancel can be off by a larger one. A member with unlike atoms of an element gives the sort that its note names. Unless the quantity names an element, that atom can be of another element from one member to the next, as the one that binds comes first. Outside metals each face has its own zero, its vacuum level, so a change of binding energy between faces includes that of their potentials, and spectra wouldn't show it as it stands. Members can differ in their site and coverage, and their own records have the known errors."], "members": [{"member": "HF", "note": "2p3/2 of surface Al bonded to 3 N, and to F of the species; its sort is unchecked against measurements", "r²SCAN": 0.66, "HSE06": 0.69, "PBEsol": 0.61}, {"member": "F2", "note": "2p3/2 of surface Al bonded to 3 N, and to F of the species; its sort is unchecked against measurements", "r²SCAN": 0.63, "HSE06": 0.66, "PBEsol": 0.62}, {"member": "NF3", "note": "2p3/2 of surface Al bonded to 3 N, and to F of the species; the mean of 1 at -0.23 and 2 at 0.64 in r²SCAN; its sort is unchecked against measurements", "r²SCAN": 0.35, "HSE06": 0.38, "PBEsol": 0.33}, {"member": "SF6", "note": "2p3/2 of surface Al bonded to 3 N, and to F of the species; the mean of 1 at -0.02 and 2 at 0.85 in r²SCAN; its sort is unchecked against measurements", "r²SCAN": 0.56, "HSE06": 0.59, "PBEsol": 0.52}], "agreement": {"margin": 0.1, "all methods": {"on_each_member's_sign": {"agree": 4, "disagree": 0}, "on_each_pair's_order": {"agree": 3, "disagree": 0, "too_close_to_tell": 3}}, "HSE06 against r²SCAN": {"on_each_member's_sign": {"agree": 4, "disagree": 0}, "on_each_pair's_order": {"agree": 3, "disagree": 0, "too_close_to_tell": 3}, "mean_difference": 0.03, "mean_absolute_difference_as_percent_of_the_mean_size": 5.5, "mean_absolute_difference_in_changes_between_members_as_percent_of_their_mean_size": 0.0}, "PBEsol against r²SCAN": {"on_each_member's_sign": {"agree": 4, "disagree": 0}, "on_each_pair's_order": {"agree": 3, "disagree": 0, "too_close_to_tell": 3}, "mean_difference": -0.03, "mean_absolute_difference_as_percent_of_the_mean_size": 5.5, "mean_absolute_difference_in_changes_between_members_as_percent_of_their_mean_size": 14.0}}}]}